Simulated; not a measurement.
{"subject": "A step of wet etching: the Si–O bond of SiH₃–OSiH₃, attacked in water by OH⁻, with 3 further water molecules", "context": "The cluster is a free molecule that stands for one site of hydrogen silsesquioxane, with no lattice to hold it. The etchant is met in TMAH, KOH and ammonia baths. Clusters and etchants are crossed systematically, so this needn't be a workable etch, and one step's rate isn't a film's etch rate.", "cluster_smiles": "[SiH3][O:2][SiH3:1]", "etchant_smiles": "[OH-:3]", "numbered_atoms": "1 is the centre, 2 leaves it, and 3 or an atom like it attacks. Protons on N, O, S and halogens are free to move, so the names are of the starting forms.", "total_charge": -1, "method": {"search": "A learned potential (OrbMol-v2), with a correction for the solvent that we fitted to DFT, searched at random for the complexes, intermediates and saddles, with protons passing directly or by way of the other molecules. It kept only paths on which the named etchant breaks the named bond, though a water may bind the centre too, and which leave the cluster's other bonds whole. So an attack by another of the molecules, on another bond or on a capping group may be faster. Most of that search ran on a quicker network that we taught to copy the potential, which then refined the lowest. All structures are closed shells, so no path by way of radicals, or of the solid's own electrons and holes, was searched.", "structures_and_vibrations": "B3LYP-D4 in PySCF, in a C-PCM continuum of water with SMD's radii (but at least 2 Å for metals), then converged the lowest candidates, followed each saddle downhill to both its ends by relaxations in short steps, and gave the vibrations, by differences of its forces. Its basis is def2-SVP on H to F, and def2-TZVP on heavier atoms without the main groups' f functions, with diffuse functions on N, chalcogens and halogens. Every structure, vibration and energy here is from DFT or beyond. ", "energies": "Final energies are single points by PySCF, in the def2-TZVPD basis with density fitting, in SMD's continuum of water at 25 °C, with SMD18's radii for Br and I and at least 2 Å for each metal. Elements past Kr have def2's scalar-relativistic core potentials, and there is no other relativity, no spin–orbit coupling and no counterpoise correction. The second continuum is C-PCM, with 1.2 times the van der Waals radii (1.32 Å for H, and at least 2.4 Å for metals) and no surface tensions. The values in a vacuum are on the same structures. There most ions with two or more negative charges don't bind their last electrons, which only the basis holds in. CCSD(T) is a composite estimate of its basis limit in a vacuum, with ωB97M-V's solvation energy added: Hartree–Fock in quadruple zeta, MP2's correlation extrapolated from triple and quadruple zeta (both by PySCF), and Psi4's DLPNO-CCSD(T) less its local MP2 in triple zeta, with its normal cut-offs, but for a tight one on pairs and looser ones on triples. The bases are jun-cc-pV(n+d)Z for H, B to F and Al to Cl, cc-pwCVnZ for the d block, and aug-cc-pwCVnZ less its highest diffuse shell for the heavier p block, with core potentials from Cu on. The d block's outer cores and the heavier p block's d shells are correlated, and other cores are frozen. On 14 small reactions of ours, the local approximation was 0.014 eV (0.6% of their mean size) from canonical CCSD(T) on average, and at most 0.04 eV (3%), and bound every complex a little too weakly.", "charges_and_bond_orders": "Charges, Wiberg's bond orders (both in intrinsic atomic orbitals) and frontier levels are ωB97M-V's in SMD. Atoms are numbered by their lines in that point's own structure, and angles are in degrees.", "free_energies": "A free energy adds to each method's energy the zero-point and thermal terms of a rigid rotor and harmonic oscillator, with Grimme's free-rotor entropy for soft modes, at 1 mol/L. Each state is the lowest arrangement that was found for it, with no symmetry number or entropy of conformers, so values are for one bond. Changes of conformer and of hydrogen bonds, the moves of protons away from an intermediate's centre or within the reactants' and products' complexes, and a metal's uptake of water are all taken to be fast.", "barriers_and_rates": "The barrier is the largest rise in free energy along the path, from the separate reactants, their complex, or any intermediate that is reached before that rise's top. B3LYP-D4, with estimated thermal terms, judges which minima off the path are so reached. But where such a minimum seemed deep enough to raise the barrier, and its way in lay within about 30 kJ/mol of that top, ωB97M-V at 25 °C settles it for all methods. Every method's barrier is along the path that is lowest by ωB97M-V, which needn't be its own lowest. Rates are Eyring's, with no tunnelling or recrossing. The continuum is that of pure water at 25 °C at every temperature, which is a rough stand-in for a hot or concentrated bath, and its own entropy is counted in the energy. Bringing molecules together costs a gas's entropy here, so a barrier from the separate reactants probably grows too fast with temperature, by roughly 15 kJ/mol in 100 K, and these rates give no reliable activation energy."}, "known_errors": "These calculations missed their check against measurements, in every method. On 31 measured rates of molecules in water, ωB97M-V's barriers are 13 kJ/mol (17%) off on average, which is over a hundredfold in rate. It orders 49 of 53 clearly different pairs of molecules' rates rightly, but its differences are about as far off as the measured ones are large. Against 19 etch rates of Si, Ge and their compounds, each taken as one site's barrier, it's 27 kJ/mol (30%) off, and orders only 16 of 21 clear pairs rightly, so it doesn't predict selectivities. Its 22 activation energies are 30 kJ/mol (51%) too low on average. No molecule tested an oxidation, fluoride's attack on Si, or any bond of Si or Ge but Si–O, and nothing tested HfO₂, ZrO₂, a low-k film or any III–V compound but AlN. For Si–O bonds, ωB97M-V's barriers are 13 kJ/mol (19%) too high on average for four methylsiloxanes with H₃O⁺ and OH⁻, but 30 (30%) too low against six etch rates of silica. Water's own path also runs in such a bath, so a barrier above water's doesn't mean that this etchant slows the step. In our own tests, three new searches in place of the one, with an earlier and less thorough way of following them up, moved 102 barriers by 4 kJ/mol (6%) on average, 13 of them by over 10, and by at most 26. Converging and vibrating the structures again in a triple-zeta basis on every atom moved 21 smaller cases' barriers by 1.2 kJ/mol (1.4%) on average, and by at most 4. The forces leave out the grid's response. Adding it, on a finer grid, moved 34 structures' free energies by 0.3 kJ/mol on average (0.4% of a typical barrier), and by at most 3.", "separate_reactants": {"about": "The zero of every level is the cluster alone at 1 mol/L, and the etchant together with its waters at 1 mol/L, each in the continuum.", "cluster": {"centre": "Si3", "centre's_charge": 1.05, "centre's_neighbours": [{"atoms": "Si3–O2", "group": "O(Si), which leaves", "length_ang": 1.645, "bond_order": 0.73, "charge": -1.02, "hydrogen_bonds_accepted": 0}, {"atoms": "Si3–H7", "group": "H", "length_ang": 1.48, "bond_order": 0.92, "charge": -0.17, "angle_from_the_leaving_atom": 108}, {"atoms": "Si3–H8", "group": "H", "length_ang": 1.483, "bond_order": 0.91, "charge": -0.18, "angle_from_the_leaving_atom": 110}, {"atoms": "Si3–H9", "group": "H", "length_ang": 1.483, "bond_order": 0.91, "charge": -0.18, "angle_from_the_leaving_atom": 110}], "highest_filled_eV": -10.886, "lowest_empty_eV": 0.977, "imaginary_modes_counted_as_real_per_cm": ["21i"]}, "etchant_with_its_waters": {"molecules": "OH⁻ + 3 H₂O", "highest_filled_eV": -9.85}}, "mechanism": "associative: the centre takes a new group, and the bond breaks afterwards", "lowest_path_found": [{"point": "saddle 1", "what": "Between the two ends of its descents, Si3–O6 forms and H14 moves from O6 to O4.", "unstable_mode_per_cm": "191i", "that_mode_mostly_changes": ["O4–H14", "O6–H14", "Si3–O6"], "free_energy_at_25_C_kJ_per_mol": {"ωB97M-V": 32.0, "PBE0-D3(BJ)": 30.7, "r²SCAN-D4": 28.4, "LC-ωPBE-D3(BJ)": 33.8, "CCSD(T)": 38.3, "ωB97M-V in C-PCM": 30.6}, "energy_without_thermal_terms_by_ωB97M-V_kJ_per_mol": -25.3, "centre": "Si3", "centre's_charge": 1.0, "centre's_neighbours": [{"atoms": "Si3–O2", "group": "O(Si), which leaves", "length_ang": 1.74, "bond_order": 0.57, "charge": -1.05, "hydrogen_bonds_accepted": 0}, {"atoms": "Si3–O6", "group": "OH₂", "length_ang": 2.122, "bond_order": 0.3, "charge": -0.79, "hydrogen_bonds_accepted": 0, "angle_from_the_leaving_atom": 177}, {"atoms": "Si3–H11", "group": "H", "length_ang": 1.483, "bond_order": 0.89, "charge": -0.21, "angle_from_the_leaving_atom": 98}, {"atoms": "Si3–H12", "group": "H", "length_ang": 1.485, "bond_order": 0.89, "charge": -0.21, "angle_from_the_leaving_atom": 98}, {"atoms": "Si3–H13", "group": "H", "length_ang": 1.479, "bond_order": 0.91, "charge": -0.19, "angle_from_the_leaving_atom": 96}], "other_changing_bonds": [{"atoms": "O4–H14", "length_ang": 1.35, "bond_order": 0.32}, {"atoms": "O6–H14", "length_ang": 1.106, "bond_order": 0.54}]}, {"point": "intermediate 1", "what": "an adduct", "molecules": "Si₂H₇O₂⁻ + 3 H₂O", "free_energy_at_25_C_kJ_per_mol": {"ωB97M-V": 4.8, "PBE0-D3(BJ)": 8.5, "r²SCAN-D4": 6.6, "LC-ωPBE-D3(BJ)": 10.4, "CCSD(T)": 7.5, "ωB97M-V in C-PCM": -0.1}, "energy_without_thermal_terms_by_ωB97M-V_kJ_per_mol": -65.7, "centre": "Si3", "centre's_charge": 1.0, "centre's_neighbours": [{"atoms": "Si3–O2", "group": "O(Si), which leaves", "length_ang": 1.875, "bond_order": 0.44, "charge": -1.03, "hydrogen_bonds_accepted": 1}, {"atoms": "Si3–O5", "group": "OH", "length_ang": 1.826, "bond_order": 0.5, "charge": -0.93, "hydrogen_bonds_accepted": 1, "angle_from_the_leaving_atom": 175}, {"atoms": "Si3–H11", "group": "H", "length_ang": 1.496, "bond_order": 0.88, "charge": -0.22, "angle_from_the_leaving_atom": 90}, {"atoms": "Si3–H12", "group": "H", "length_ang": 1.494, "bond_order": 0.87, "charge": -0.23, "angle_from_the_leaving_atom": 89}, {"atoms": "Si3–H13", "group": "H", "length_ang": 1.486, "bond_order": 0.89, "charge": -0.21, "angle_from_the_leaving_atom": 87}]}, {"point": "saddle 2", "what": "Between the two ends of its descents, Si3–O2 breaks.", "unstable_mode_per_cm": "113i", "that_mode_mostly_changes": ["O2–Si3"], "free_energy_at_25_C_kJ_per_mol": {"ωB97M-V": 21.6, "PBE0-D3(BJ)": 24.2, "r²SCAN-D4": 18.1, "LC-ωPBE-D3(BJ)": 29.2, "CCSD(T)": 25.4, "ωB97M-V in C-PCM": 16.9}, "energy_without_thermal_terms_by_ωB97M-V_kJ_per_mol": -53.6, "centre": "Si3", "centre's_charge": 1.03, "centre's_neighbours": [{"atoms": "Si3–O2", "group": "O(Si), which leaves", "length_ang": 2.209, "bond_order": 0.23, "charge": -1.03, "hydrogen_bonds_accepted": 2}, {"atoms": "Si3–O6", "group": "OH", "length_ang": 1.675, "bond_order": 0.73, "charge": -0.93, "hydrogen_bonds_accepted": 0, "angle_from_the_leaving_atom": 85}, {"atoms": "Si3–H11", "group": "H", "length_ang": 1.486, "bond_order": 0.87, "charge": -0.22, "angle_from_the_leaving_atom": 81}, {"atoms": "Si3–H12", "group": "H", "length_ang": 1.522, "bond_order": 0.83, "charge": -0.26, "angle_from_the_leaving_atom": 179}, {"atoms": "Si3–H13", "group": "H", "length_ang": 1.49, "bond_order": 0.86, "charge": -0.22, "angle_from_the_leaving_atom": 82}]}, {"point": "the products' complex", "molecules": "SiH₃O⁻ + SiH₄O + 3 H₂O", "free_energy_at_25_C_kJ_per_mol": {"ωB97M-V": -6.1, "PBE0-D3(BJ)": -8.5, "r²SCAN-D4": -13.7, "LC-ωPBE-D3(BJ)": -2.6, "CCSD(T)": -5.7, "ωB97M-V in C-PCM": -7.8}, "energy_without_thermal_terms_by_ωB97M-V_kJ_per_mol": -66.3, "centre": "Si3", "centre's_charge": 1.02, "centre's_neighbours": [{"atoms": "Si3–O2", "group": "O(Si), which leaves", "length_ang": 3.594, "bond_order": 0, "charge": -1.03, "hydrogen_bonds_accepted": 3}, {"atoms": "Si3–O6", "group": "OH", "length_ang": 1.646, "bond_order": 0.78, "charge": -0.94, "hydrogen_bonds_accepted": 1}, {"atoms": "Si3–H11", "group": "H", "length_ang": 1.487, "bond_order": 0.9, "charge": -0.2}, {"atoms": "Si3–H12", "group": "H", "length_ang": 1.487, "bond_order": 0.91, "charge": -0.19}, {"atoms": "Si3–H13", "group": "H", "length_ang": 1.484, "bond_order": 0.92, "charge": -0.18}]}], "barrier": {"at_25_C_kJ_per_mol": {"ωB97M-V": 32.0, "PBE0-D3(BJ)": 30.7, "r²SCAN-D4": 28.4, "LC-ωPBE-D3(BJ)": 33.8, "CCSD(T)": 38.3, "ωB97M-V in C-PCM": 30.6}, "range_over_the_methods_kJ_per_mol": 9.9, "that_range_as_percent_of_ωB97M-V's_barrier": 31, "by_ωB97M-V_it_runs": "from the separate reactants to saddle 1", "its_parts_by_ωB97M-V_kJ_per_mol": {"energy_in_a_vacuum": -71.3, "the_continuum": 46.0, "zero_point_energy": 6.3, "thermal_enthalpy": -2.1, "minus_T_times_entropy": 53.0}, "the_same_rise_by_the_structures'_B3LYP-D4_kJ_per_mol": 43.7}, "rates": [{"celsius": 25, "barrier_by_ωB97M-V_kJ_per_mol": 32.0, "log10_of_the_rate_per_second_with_1_mol_per_L_of_etchant": {"ωB97M-V": 7.2, "PBE0-D3(BJ)": 7.4, "r²SCAN-D4": 7.8, "LC-ωPBE-D3(BJ)": 6.9, "CCSD(T)": 6.1, "ωB97M-V in C-PCM": 7.4}, "log10_of_the_dilute_rate_constant_from_the_separate_reactants_by_ωB97M-V_L_per_mol_s": 7.2}, {"celsius": 80, "barrier_by_ωB97M-V_kJ_per_mol": 41.7, "log10_of_the_rate_per_second_with_1_mol_per_L_of_etchant": {"ωB97M-V": 6.7, "PBE0-D3(BJ)": 6.9, "r²SCAN-D4": 7.2, "LC-ωPBE-D3(BJ)": 6.4, "CCSD(T)": 5.8, "ωB97M-V in C-PCM": 6.9}}], "no_reactants'_complex": "By ωB97M-V at 25 °C, the lowest that was found lies above both the separate reactants and a saddle or held point that leads on from it, so it's left out, and the path starts from the separate reactants.", "net_reaction": {"about": "That bond's reaction with the neutral reagent, between separate molecules in the continuum with no explicit water, each at 1 mol/L but for water, which is pure. Against eight measured equilibria, ωB97M-V's net reactions are 28 kJ/mol (109%) too favourable for the four in which HF replaces a borate's OH, and 6 (47%) off on average for the rest.", "smiles": "O + [SiH3]O[SiH3] >> O[SiH3] + O[SiH3]", "free_energy_at_25_C_kJ_per_mol": {"ωB97M-V": 6.2, "PBE0-D3(BJ)": 6.6, "r²SCAN-D4": 5.5, "LC-ωPBE-D3(BJ)": 7.9, "CCSD(T)": 8.7, "ωB97M-V in C-PCM": 7.0}, "energy_without_thermal_terms_by_ωB97M-V_kJ_per_mol": 16.9}, "starts_in_the_search": 9181, "series": ["Si–OSiH₃, with OH or H on the centre, in which what changes is the number of H groups on the centre", "Si–OSiH₃, with OSiH₃ or H on the centre, in which what changes is the number of H groups on the centre", "SiH₃–OSiH₃ with each etchant"], "structures_ang": {"the separate cluster": ["Si -0.188 1.116 -1.108", "O 0.311 0.288 0.223", "Si 0.234 -1.075 1.139", "H 0.603 0.690 -2.288", "H -1.626 0.852 -1.357", "H 0.024 2.560 -0.858", "H 0.713 -0.742 2.499", "H -1.166 -1.562 1.203", "H 1.095 -2.128 0.547"], "saddle 1": ["Si -3.084 1.415 0.362", "O -2.573 -0.125 0.519", "Si -1.024 -0.918 0.515", "O 2.555 -0.307 -0.169", "O 1.840 -0.444 -2.715", "O 0.856 -1.899 0.602", "O 1.717 2.024 0.760", "H -2.398 2.317 1.329", "H -2.823 1.940 -1.007", "H -4.546 1.473 0.617", "H -0.371 -0.088 1.557", "H -0.659 -0.654 -0.900", "H -1.533 -2.263 0.861", "H 1.661 -1.218 0.268", "H 0.879 -0.546 -2.637", "H 0.892 -2.668 0.011", "H 3.451 -0.577 0.078", "H 2.157 -0.394 -1.762", "H 0.938 1.793 1.288", "H 2.062 1.139 0.426"], "intermediate 1": ["Si 2.200 1.881 -1.212", "O 1.332 0.963 -0.188", "Si 0.752 -0.807 -0.403", "O -2.227 -2.432 0.775", "O 0.142 -2.528 -0.451", "O -2.810 0.285 1.228", "O -0.563 1.996 1.406", "H 2.217 3.288 -0.731", "H 3.612 1.416 -1.323", "H 1.632 1.877 -2.593", "H 2.039 -1.157 -1.081", "H -0.352 -0.321 -1.284", "H 0.612 -0.866 1.076", "H -2.527 -0.645 1.078", "H -1.342 -2.524 0.313", "H 0.054 -2.880 -1.350", "H -1.987 0.820 1.274", "H -2.118 -2.894 1.619", "H -0.828 2.854 1.041", "H 0.164 1.675 0.805"], "saddle 2": ["Si -0.387 1.232 2.008", "O -0.281 0.239 0.731", "Si -1.914 -1.206 0.373", "O 1.950 -1.117 0.192", "O 0.083 1.300 -1.675", "O -0.713 -2.167 -0.290", "O 2.454 0.123 -2.308", "H 0.564 2.376 1.874", "H -0.068 0.552 3.298", "H -1.751 1.821 2.164", "H -2.456 -0.051 -0.388", "H -3.026 -2.210 0.104", "H -2.049 -1.111 1.854", "H 2.234 -0.758 -0.676", "H -0.078 0.943 -0.751", "H 0.123 2.263 -1.575", "H 0.209 -1.854 -0.198", "H 1.224 -0.499 0.479", "H 2.287 -0.472 -3.055", "H 1.595 0.596 -2.160"], "the products' complex": ["Si 0.956 1.487 1.907", "O 0.540 0.819 0.496", "Si -1.680 -1.994 0.765", "O -1.236 0.032 -2.618", "O 1.844 -1.312 -0.469", "O -1.605 -0.473 0.141", "O 0.729 1.919 -1.891", "H -0.154 1.431 2.908", "H 2.129 0.809 2.538", "H 1.329 2.928 1.765", "H -1.129 -3.004 -0.178", "H -0.921 -2.083 2.040", "H -3.105 -2.324 1.017", "H -0.531 0.705 -2.486", "H 1.381 -0.511 -0.098", "H 1.340 -1.532 -1.266", "H -0.741 0.071 0.315", "H -1.467 -0.223 -1.699", "H 1.612 1.708 -2.229", "H 0.710 1.545 -0.959"]}, "run_times": ["search by a learned potential (OrbMol-v2) plus a model of solvation, 2 runs (11 to 20 atoms): 298 to 1,512 s each on 16 vCPUs (AMD EPYC, Intel Xeon).", "convergence of saddles, with the descents to their ends, by B3LYP-D4 in C-PCM water, in PySCF, 2 runs (20 atoms): 351 to 389 s each on 8 vCPUs (AMD EPYC).", "relaxation of the lowest candidates by B3LYP-D4 in C-PCM water, in PySCF, 3 runs (20 atoms): 274 to 324 s each on 8 vCPUs (AMD EPYC).", "vibrations by B3LYP-D4 in C-PCM water, in PySCF, 5 runs (20 atoms): 194 to 318 s each on 16 vCPUs (AMD EPYC, Intel Xeon).", "search by a learned potential (OrbMol-v2) plus a model of solvation, 3 runs (3 to 9 atoms): 10 to 188 s each on 4 vCPUs (AMD EPYC, Intel Xeon).", "relaxation of the lowest candidates by B3LYP-D4 in C-PCM water, in PySCF, 4 runs (3 to 11 atoms): 17 to 113 s each on 4 vCPUs (AMD EPYC).", "vibrations by B3LYP-D4 in C-PCM water, in PySCF, 4 runs (3 to 11 atoms): 7 to 101 s each on 4 vCPUs (AMD EPYC).", "def2-TZVPD single points in PySCF, in four functionals in SMD water, and in ωB97M-V also in C-PCM and a vacuum, 9 runs (3 to 20 atoms): 18 to 315 s each on 4 vCPUs (AMD EPYC, Intel Xeon)."]}